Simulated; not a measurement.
{"material": "amorphous Al₀.₉Nb₀.₁O₁.₆ on 4H-SiC", "family": "amorphous insulators on GaN and silicon carbide", "design": {"channel": "4H-SiC", "host": "Al", "guest": "Nb", "share": 0.1, "nitrogen": 0}, "what": "one periodic stack of amorphous Al₀.₉Nb₀.₁O₁.₆ and 4H-SiC(0001), with two interfaces", "formula": "Al38Nb4C120H24O79Si120", "method": "Quenched from the melt with the learned potential PET-MAD, and partly relaxed in r²SCAN with the channel's inner planes held. The barriers use this stack's line-up, HSE06 edges for the channel, and dielectric-dependent PBE0 edges for the vibrating glass. The channel is two mirrored halves, whose backs are capped with hydrogen and face each other across a gap.", "check_against_measurements": {"summary": "Barriers for holes were compared with 18 photoemission values from three groups, mostly of simple oxides on GaN. A change of insulator within one group's values was 0.63 eV off, against 1.03 eV for predicting no change, but among the metal oxides alone it was hardly better than predicting no change. Barriers for electrons failed the same check (1.6 eV off, no better than no change), and oxynitrides, the interface's own dipole and the other properties are unchecked.", "properties": {"barrier for holes": {"bar": "missed, with an error in a change of 0.63 eV, where 0.5 was allowed and predicting no change gives 1.03", "least_change_taken_as_resolved": "0.65 eV"}}, "failed": {"barrier for electrons": "an error in a change of 1.63 eV, against a bar of 0.50 and 1.60 for predicting no change"}}, "known_limit": "Against 12 measured cases on GaN and SiC, ten of this method's conduction edges were within about 0.8 eV, as often high as low. MgO's was about 3 eV too low, and that of an oxide of Al and Ti 1.5 eV too high. So a change in the barrier for electrons between insulators was no better than predicting none.", "caveats": ["By our own rule, a cell is partly crystallised if its cations' strongest Bragg peak is over half a perfect crystal's. Glassy ones have 0.15 to 0.4 of it, and some lie between.", "The hybrid's gaps of these glasses can miss those of real films by about 2 eV either way. Silica's is 9.9 eV against a measured 8.9 (Afanas'ev and Stesmans, 2000), and MgO's barriers on GaN are 2.3 eV for holes and 0.1 for electrons, against a measured 1.2 and 2.8 (Supardan and colleagues, 2019)."], "against_photoemission": "This very pair wasn't compared. In the check's Al₂O₃ on 4H-SiC, the insulator's conduction edge over the channel's valence edge is 0.82 eV below one group's measured value, and the barrier for holes is 0.71 eV above one group's measured value. This design may miss by another amount.", "quench_ps": 13.8, "partly_crystallised": false, "strongest_bragg_peak_of_the_cations": 0.362, "barriers_ev": {"electrons": 0.988, "holes": 2.798}, "r2scan_gap_at_one_k_point_ev": 2.752, "largest_force_left_ev_angstrom": 0.071, "structure_from_learned_potential": {"lattice_angstrom": [[9.228, 5.328, 0.0], [-9.228, 5.328, 0.0], [0.0, 0.0, 44.512]], "sites_fractional": [["Si", 0.0011, 0.5052, 0.6157], ["Si", 0.1681, 0.8345, 0.615], ["Si", 0.0013, 0.0065, 0.6163], ["Si", 0.1673, 0.3372, 0.6156], ["Si", 0.3367, 0.6697, 0.6157], ["Si", 0.3307, 0.1636, 0.6134], ["Si", 0.4973, 0.4936, 0.6165], ["Si", 0.6649, 0.83, 0.6139], ["Si", 0.499, 0.0031, 0.6164], ["Si", 0.6673, 0.3353, 0.6166], ["Si", 0.833, 0.6682, 0.6158], ["Si", 0.8292, 0.1602, 0.6188], ["C", 0.1696, 0.6683, 0.6013], ["C", 0.3332, 0.9996, 0.6006], ["C", 0.1666, 0.1703, 0.6011], ["C", 0.3344, 0.5021, 0.6021], ["C", 0.5003, 0.836, 0.6018], ["C", 0.4989, 0.3308, 0.6012], ["C", 0.6631, 0.6625, 0.6016], ["C", 0.8323, 0.9983, 0.6017], ["C", 0.668, 0.1678, 0.603], ["C", 0.8338, 0.5017, 0.6017], ["C", 0.0012, 0.8374, 0.6025], ["C", 0.9968, 0.3323, 0.6038], ["Si", 0.1673, 0.6669, 0.559], ["Si", 0.3335, 0.9999, 0.5587], ["Si", 0.1664, 0.1672, 0.5588], ["Si", 0.3336, 0.5004, 0.5593], ["Si", 0.4997, 0.834, 0.5591], ["Si", 0.5001, 0.3331, 0.559], ["Si", 0.6659, 0.6655, 0.5592], ["Si", 0.8333, 0.9999, 0.5593], ["Si", 0.6672, 0.1669, 0.56], ["Si", 0.8333, 0.5001, 0.5593], ["Si", 0.0001, 0.8343, 0.5595], ["Si", 0.9987, 0.3327, 0.56], ["C", 0.1667, 0.5, 0.5451], ["C", 0.3333, 0.8333, 0.5451], ["C", 0.1667, 1.0, 0.5451], ["C", 0.3333, 0.3333, 0.5451], ["C", 0.5, 0.6667, 0.5451], ["C", 0.5, 0.1667, 0.5451], ["C", 0.6667, 0.5, 0.5451], ["C", 0.8333, 0.8333, 0.5451], ["C", 0.6667, 1.0, 0.5451], ["C", 0.8333, 0.3333, 0.5451], ["C", 0.0, 0.6667, 0.5451], ["C", 0.0, 0.1667, 0.5451], ["Si", 0.1667, 0.5, 0.5025], ["Si", 0.3333, 0.8333, 0.5025], ["Si", 0.1667, 1.0, 0.5025], ["Si", 0.3333, 0.3333, 0.5025], ["Si", 0.5, 0.6667, 0.5025], ["Si", 0.5, 0.1667, 0.5025], ["Si", 0.6667, 0.5, 0.5025], ["Si", 0.8333, 0.8333, 0.5025], ["Si", 0.6667, 1.0, 0.5025], ["Si", 0.8333, 0.3333, 0.5025], ["Si", 0.0, 0.6667, 0.5025], ["Si", 0.0, 0.1667, 0.5025], ["C", 0.1667, 0.6667, 0.4884], ["C", 0.3333, 0.0, 0.4884], ["C", 0.1667, 0.1667, 0.4884], ["C", 0.3333, 0.5, 0.4884], ["C", 0.5, 0.8333, 0.4884], ["C", 0.5, 0.3333, 0.4884], ["C", 0.6667, 0.6667, 0.4884], ["C", 0.8333, 0.0, 0.4884], ["C", 0.6667, 0.1667, 0.4884], ["C", 0.8333, 0.5, 0.4884], ["C", 0.0, 0.8333, 0.4884], ["C", 0.0, 0.3333, 0.4884], ["Si", 0.1667, 0.6667, 0.4459], ["Si", 0.3333, 0.0, 0.4459], ["Si", 0.1667, 0.1667, 0.4459], ["Si", 0.3333, 0.5, 0.4459], ["Si", 0.5, 0.8333, 0.4459], ["Si", 0.5, 0.3333, 0.4459], ["Si", 0.6667, 0.6667, 0.4459], ["Si", 0.8333, 0.0, 0.4459], ["Si", 0.6667, 0.1667, 0.4459], ["Si", 0.8333, 0.5, 0.4459], ["Si", 0.0, 0.8333, 0.4459], ["Si", 0.0, 0.3333, 0.4459], ["C", 1.0, 0.5, 0.4319], ["C", 0.1667, 0.8333, 0.4319], ["C", 0.0, 0.0, 0.4319], ["C", 0.1667, 0.3333, 0.4319], ["C", 0.3333, 0.6667, 0.4319], ["C", 0.3333, 0.1667, 0.4319], ["C", 0.5, 0.5, 0.4319], ["C", 0.6667, 0.8333, 0.4319], ["C", 0.5, 1.0, 0.4319], ["C", 0.6667, 0.3333, 0.4319], ["C", 0.8333, 0.6667, 0.4319], ["C", 0.8333, 0.1667, 0.4319], ["Si", 1.0, 0.5, 0.3894], ["Si", 0.1667, 0.8333, 0.3894], ["Si", 0.0, 0.0, 0.3894], ["Si", 0.1667, 0.3333, 0.3894], ["Si", 0.3333, 0.6667, 0.3894], ["Si", 0.3333, 0.1667, 0.3894], ["Si", 0.5, 0.5, 0.3894], ["Si", 0.6667, 0.8333, 0.3894], ["Si", 0.5, 1.0, 0.3894], ["Si", 0.6667, 0.3333, 0.3894], ["Si", 0.8333, 0.6667, 0.3894], ["Si", 0.8333, 0.1667, 0.3894], ["C", 0.1667, 0.6667, 0.3752], ["C", 0.3333, 0.0, 0.3752], ["C", 0.1667, 0.1667, 0.3752], ["C", 0.3333, 0.5, 0.3752], ["C", 0.5, 0.8333, 0.3752], ["C", 0.5, 0.3333, 0.3752], ["C", 0.6667, 0.6667, 0.3752], ["C", 0.8333, 0.0, 0.3752], ["C", 0.6667, 0.1667, 0.3752], ["C", 0.8333, 0.5, 0.3752], ["C", 0.0, 0.8333, 0.3752], ["C", 0.0, 0.3333, 0.3752], ["H", 0.1667, 0.6667, 0.3512], ["H", 0.3333, 0.0, 0.3512], ["H", 0.1667, 0.1667, 0.3512], ["H", 0.3333, 0.5, 0.3512], ["H", 0.5, 0.8333, 0.3512], ["H", 0.5, 0.3333, 0.3512], ["H", 0.6667, 0.6667, 0.3512], ["H", 0.8333, 0.0, 0.3512], ["H", 0.6667, 0.1667, 0.3512], ["H", 0.8333, 0.5, 0.3512], ["H", 0.0, 0.8333, 0.3512], ["H", 0.0, 0.3333, 0.3512], ["Si", 0.0035, 0.5064, 0.0009], ["Si", 0.1712, 0.8381, 0.9993], ["Si", 0.0017, 0.0126, 0.9987], ["Si", 0.1714, 0.3407, 0.0011], ["Si", 0.3309, 0.6684, 0.9987], ["Si", 0.3329, 0.1692, 0.0011], ["Si", 0.4993, 0.5051, 0.0008], ["Si", 0.6732, 0.8399, 0.999], ["Si", 0.501, 0.0108, 0.998], ["Si", 0.6709, 0.3358, 0.0009], ["Si", 0.8283, 0.6636, 0.9995], ["Si", 0.8342, 0.1717, 0.0014], ["C", 0.1691, 0.6721, 0.0145], ["C", 0.3343, 0.0036, 0.0144], ["C", 0.1679, 0.1717, 0.0148], ["C", 0.335, 0.5063, 0.0149], ["C", 0.5019, 0.8388, 0.0107], ["C", 0.5019, 0.3371, 0.0134], ["C", 0.6676, 0.6715, 0.0142], ["C", 0.8347, 0.0039, 0.0145], ["C", 0.6665, 0.1691, 0.0149], ["C", 0.8352, 0.5034, 0.0149], ["C", 0.9994, 0.8377, 0.0108], ["C", 0.0028, 0.3386, 0.0141], ["Si", 0.1673, 0.6677, 0.0566], ["Si", 0.3337, 0.0004, 0.0566], ["Si", 0.1665, 0.1671, 0.0568], ["Si", 0.3335, 0.5013, 0.0569], ["Si", 0.5004, 0.8345, 0.0553], ["Si", 0.5003, 0.3339, 0.0564], ["Si", 0.667, 0.6678, 0.0566], ["Si", 0.8335, 0.0001, 0.0567], ["Si", 0.6661, 0.1666, 0.0568], ["Si", 0.8337, 0.5007, 0.0569], ["Si", 0.9998, 0.8342, 0.0554], ["Si", 0.0005, 0.3343, 0.0567], ["C", 0.1667, 0.5, 0.0706], ["C", 0.3333, 0.8333, 0.0706], ["C", 0.1667, 1.0, 0.0706], ["C", 0.3333, 0.3333, 0.0706], ["C", 0.5, 0.6667, 0.0706], ["C", 0.5, 0.1667, 0.0706], ["C", 0.6667, 0.5, 0.0706], ["C", 0.8333, 0.8333, 0.0706], ["C", 0.6667, 1.0, 0.0706], ["C", 0.8333, 0.3333, 0.0706], ["C", 0.0, 0.6667, 0.0706], ["C", 0.0, 0.1667, 0.0706], ["Si", 0.1667, 0.5, 0.1131], ["Si", 0.3333, 0.8333, 0.1131], ["Si", 0.1667, 1.0, 0.1131], ["Si", 0.3333, 0.3333, 0.1131], ["Si", 0.5, 0.6667, 0.1131], ["Si", 0.5, 0.1667, 0.1131], ["Si", 0.6667, 0.5, 0.1131], ["Si", 0.8333, 0.8333, 0.1131], ["Si", 0.6667, 1.0, 0.1131], ["Si", 0.8333, 0.3333, 0.1131], ["Si", 0.0, 0.6667, 0.1131], ["Si", 0.0, 0.1667, 0.1131], ["C", 0.1667, 0.6667, 0.1273], ["C", 0.3333, 0.0, 0.1273], ["C", 0.1667, 0.1667, 0.1273], ["C", 0.3333, 0.5, 0.1273], ["C", 0.5, 0.8333, 0.1273], ["C", 0.5, 0.3333, 0.1273], ["C", 0.6667, 0.6667, 0.1273], ["C", 0.8333, 0.0, 0.1273], ["C", 0.6667, 0.1667, 0.1273], ["C", 0.8333, 0.5, 0.1273], ["C", 0.0, 0.8333, 0.1273], ["C", 0.0, 0.3333, 0.1273], ["Si", 0.1667, 0.6667, 0.1697], ["Si", 0.3333, 0.0, 0.1697], ["Si", 0.1667, 0.1667, 0.1697], ["Si", 0.3333, 0.5, 0.1697], ["Si", 0.5, 0.8333, 0.1697], ["Si", 0.5, 0.3333, 0.1697], ["Si", 0.6667, 0.6667, 0.1697], ["Si", 0.8333, 0.0, 0.1697], ["Si", 0.6667, 0.1667, 0.1697], ["Si", 0.8333, 0.5, 0.1697], ["Si", 0.0, 0.8333, 0.1697], ["Si", 0.0, 0.3333, 0.1697], ["C", 1.0, 0.5, 0.1837], ["C", 0.1667, 0.8333, 0.1837], ["C", 0.0, 0.0, 0.1837], ["C", 0.1667, 0.3333, 0.1837], ["C", 0.3333, 0.6667, 0.1837], ["C", 0.3333, 0.1667, 0.1837], ["C", 0.5, 0.5, 0.1837], ["C", 0.6667, 0.8333, 0.1837], ["C", 0.5, 1.0, 0.1837], ["C", 0.6667, 0.3333, 0.1837], ["C", 0.8333, 0.6667, 0.1837], ["C", 0.8333, 0.1667, 0.1837], ["Si", 1.0, 0.5, 0.2263], ["Si", 0.1667, 0.8333, 0.2263], ["Si", 0.0, 0.0, 0.2263], ["Si", 0.1667, 0.3333, 0.2263], ["Si", 0.3333, 0.6667, 0.2263], ["Si", 0.3333, 0.1667, 0.2263], ["Si", 0.5, 0.5, 0.2263], ["Si", 0.6667, 0.8333, 0.2263], ["Si", 0.5, 1.0, 0.2263], ["Si", 0.6667, 0.3333, 0.2263], ["Si", 0.8333, 0.6667, 0.2263], ["Si", 0.8333, 0.1667, 0.2263], ["C", 0.1667, 0.6667, 0.2404], ["C", 0.3333, 0.0, 0.2404], ["C", 0.1667, 0.1667, 0.2404], ["C", 0.3333, 0.5, 0.2404], ["C", 0.5, 0.8333, 0.2404], ["C", 0.5, 0.3333, 0.2404], ["C", 0.6667, 0.6667, 0.2404], ["C", 0.8333, 0.0, 0.2404], ["C", 0.6667, 0.1667, 0.2404], ["C", 0.8333, 0.5, 0.2404], ["C", 0.0, 0.8333, 0.2404], ["C", 0.0, 0.3333, 0.2404], ["H", 0.1667, 0.6667, 0.2645], ["H", 0.3333, 0.0, 0.2645], ["H", 0.1667, 0.1667, 0.2645], ["H", 0.3333, 0.5, 0.2645], ["H", 0.5, 0.8333, 0.2645], ["H", 0.5, 0.3333, 0.2645], ["H", 0.6667, 0.6667, 0.2645], ["H", 0.8333, 0.0, 0.2645], ["H", 0.6667, 0.1667, 0.2645], ["H", 0.8333, 0.5, 0.2645], ["H", 0.0, 0.8333, 0.2645], ["H", 0.0, 0.3333, 0.2645], ["O", 0.1846, 0.0613, 0.9179], ["O", 0.0206, 0.5372, 0.6519], ["Al", 0.6644, 0.7473, 0.7883], ["O", 0.3722, 0.9265, 0.8067], ["O", 0.6385, 0.9175, 0.7011], ["Al", 0.2392, 0.5921, 0.8716], ["Al", 0.8193, 0.379, 0.8745], ["O", 0.7059, 0.077, 0.9176], ["O", 0.1588, 0.1808, 0.7513], ["O", 0.9813, 0.6769, 0.7035], ["Al", 0.1874, 0.1947, 0.9433], ["O", 0.3637, 0.0849, 0.7521], ["O", 0.9865, 0.6435, 0.9201], ["O", 0.4965, 0.629, 0.9175], ["Al", 0.5447, 0.5676, 0.7277], ["Al", 0.2469, 0.318, 0.8755], ["Al", 0.4707, 0.2015, 0.8772], ["Al", 0.5102, 0.7757, 0.6779], ["O", 0.8258, 0.1638, 0.9654], ["O", 0.1769, 0.5466, 0.6993], ["O", 0.1811, 0.3391, 0.653], ["O", 0.7645, 0.3707, 0.9133], ["O", 0.637, 0.2625, 0.8589], ["O", 0.1349, 0.0477, 0.8066], ["O", 0.5144, 0.961, 0.7522], ["O", 0.8605, 0.5616, 0.8636], ["Al", 0.3217, 0.0158, 0.9366], ["O", 0.8578, 0.0496, 0.7372], ["Al", 0.6436, 0.1911, 0.9343], ["O", 0.8243, 0.7671, 0.8037], ["O", 0.4097, 0.6117, 0.8576], ["O", 0.4587, 0.215, 0.6984], ["Al", 0.658, 0.923, 0.7425], ["O", 0.4589, 0.2194, 0.8058], ["Al", 0.3737, 0.0429, 0.676], ["O", 0.009, 0.0402, 0.6531], ["O", 0.0372, 0.8526, 0.8761], ["O", 0.4838, 0.0007, 0.653], ["O", 0.6592, 0.8263, 0.6515], ["Nb", 0.2169, 0.744, 0.8024], ["O", 0.3504, 0.6721, 0.6538], ["Al", 0.336, 0.2233, 0.7291], ["O", 0.8775, 0.3768, 0.8312], ["Al", 0.0555, 0.0174, 0.8895], ["Al", 0.6507, 0.6619, 0.9431], ["Al", 0.009, 0.869, 0.7954], ["O", 0.2967, 0.3329, 0.808], ["O", 0.9115, 0.0327, 0.9053], ["O", 0.0041, 0.0529, 0.9621], ["O", 0.2098, 0.7706, 0.7613], ["Al", 0.7938, 0.0813, 0.8827], ["O", 0.1292, 0.1466, 0.8605], ["O", 0.4981, 0.5235, 0.9644], ["Nb", 0.6003, 0.7019, 0.8788], ["Al", 0.8482, 0.4972, 0.9434], ["O", 0.4021, 0.3135, 0.8619], ["O", 0.8194, 0.0934, 0.8424], ["O", 0.4523, 0.6197, 0.7013], ["Al", 0.8181, 0.6216, 0.8279], ["O", 0.9861, 0.2198, 0.8012], ["O", 0.691, 0.464, 0.8065], ["O", 0.2133, 0.7244, 0.8541], ["O", 0.2582, 0.5944, 0.8033], ["Al", 0.5019, 0.4026, 0.7917], ["Al", 0.1838, 0.1817, 0.6714], ["Al", 0.1326, 0.2022, 0.7892], ["Al", 0.4826, 0.0808, 0.7825], ["O", 0.6323, 0.731, 0.7487], ["O", 0.7549, 0.7005, 0.9087], ["O", 0.6934, 0.3376, 0.9644], ["O", 0.2142, 0.5764, 0.9105], ["O", 0.3101, 0.1433, 0.6508], ["O", 0.8186, 0.1292, 0.655], ["Nb", 0.1288, 0.6758, 0.6826], ["Al", 0.7874, 0.0928, 0.8039], ["O", 0.8296, 0.672, 0.6516], ["O", 0.2577, 0.3431, 0.9141], ["O", 0.18, 0.836, 0.6518], ["O", 0.4968, 0.0414, 0.9617], ["O", 0.4849, 0.4708, 0.6531], ["O", 0.7037, 0.844, 0.9609], ["Al", 0.3474, 0.5164, 0.8213], ["O", 0.6622, 0.5399, 0.7029], ["O", 0.1947, 0.8435, 0.9627], ["O", 0.7924, 0.6271, 0.9627], ["O", 0.273, 0.8597, 0.9111], ["Al", 0.2899, 0.1604, 0.8324], ["O", 0.9152, 0.2815, 0.8805], ["Al", 0.3402, 0.9153, 0.7388], ["O", 0.863, 0.8689, 0.6977], ["Al", 0.796, 0.9737, 0.6747], ["O", 0.0286, 0.7289, 0.8123], ["O", 0.4687, 0.4023, 0.7511], ["O", 0.1632, 0.0617, 0.7027], ["Al", 0.692, 0.3064, 0.8202], ["O", 0.7, 0.6617, 0.8511], ["Al", 0.316, 0.5145, 0.9359], ["Al", 0.5597, 0.3845, 0.6773], ["O", 0.0048, 0.5221, 0.9643], ["O", 0.3063, 0.6492, 0.9619], ["O", 0.3242, 0.0454, 0.8584], ["Al", 0.2188, 0.8703, 0.8744], ["O", 0.6694, 0.1649, 0.7957], ["O", 0.5169, 0.5802, 0.8017], ["O", 0.1937, 0.3484, 0.9644], ["O", 0.478, 0.1565, 0.9145], ["Al", 0.2896, 0.4801, 0.6829], ["Al", 0.9727, 0.2851, 0.8414], ["Al", 0.1686, 0.6931, 0.935], ["O", 0.2906, 0.3278, 0.7], ["Al", 0.8241, 0.031, 0.9411], ["O", 0.306, 0.8816, 0.7006], ["Al", 0.9013, 0.6886, 0.8924], ["Al", 0.8317, 0.6889, 0.6896], ["O", 0.0002, 0.8732, 0.7563], ["Nb", 0.0007, 0.0009, 0.7297], ["O", 0.1712, 0.4129, 0.8527], ["O", 0.3143, 0.1574, 0.9643], ["O", 0.6609, 0.344, 0.6527], ["O", 0.6541, 0.8874, 0.8765], ["O", 0.7005, 0.9271, 0.7857]]}, "structure_after_r2scan": {"lattice_angstrom": [[9.228, 5.328, 0.0], [-9.228, 5.328, 0.0], [0.0, 0.0, 44.512]], "sites_fractional": [["Si", 0.0005, 0.5028, 0.6154], ["Si", 0.1679, 0.8326, 0.6153], ["Si", 0.9995, 0.003, 0.6162], ["Si", 0.1664, 0.3341, 0.6156], ["Si", 0.3364, 0.6672, 0.6158], ["Si", 0.3294, 0.1609, 0.6131], ["Si", 0.4965, 0.4898, 0.6166], ["Si", 0.6638, 0.8271, 0.6138], ["Si", 0.4982, 0.0007, 0.6164], ["Si", 0.6665, 0.3321, 0.6164], ["Si", 0.8318, 0.6649, 0.6157], ["Si", 0.8278, 0.1569, 0.6189], ["C", 0.1695, 0.6666, 0.6015], ["C", 0.3323, 0.9973, 0.6004], ["C", 0.1652, 0.1676, 0.6011], ["C", 0.3337, 0.4994, 0.6022], ["C", 0.4998, 0.8337, 0.6018], ["C", 0.4981, 0.3279, 0.6011], ["C", 0.6624, 0.6599, 0.6017], ["C", 0.8312, 0.9955, 0.6016], ["C", 0.6674, 0.1652, 0.6029], ["C", 0.8331, 0.4992, 0.6016], ["C", 0.0004, 0.8346, 0.6027], ["C", 0.9962, 0.3301, 0.604], ["Si", 0.1675, 0.6668, 0.5591], ["Si", 0.3334, 0.9994, 0.5587], ["Si", 0.1661, 0.1668, 0.5588], ["Si", 0.3335, 0.5, 0.5594], ["Si", 0.4997, 0.8336, 0.5592], ["Si", 0.4999, 0.3325, 0.559], ["Si", 0.6655, 0.6648, 0.5592], ["Si", 0.833, 0.9993, 0.5593], ["Si", 0.6671, 0.1664, 0.56], ["Si", 0.8331, 0.4996, 0.5593], ["Si", 0.0001, 0.8339, 0.5596], ["Si", 0.9985, 0.3322, 0.5601], ["C", 0.1667, 0.5, 0.5451], ["C", 0.3333, 0.8333, 0.5451], ["C", 0.1667, 1.0, 0.5451], ["C", 0.3333, 0.3333, 0.5451], ["C", 0.5, 0.6667, 0.5451], ["C", 0.5, 0.1667, 0.5451], ["C", 0.6667, 0.5, 0.5451], ["C", 0.8333, 0.8333, 0.5451], ["C", 0.6667, 1.0, 0.5451], ["C", 0.8333, 0.3333, 0.5451], ["C", 0.0, 0.6667, 0.5451], ["C", 0.0, 0.1667, 0.5451], ["Si", 0.1667, 0.5, 0.5025], ["Si", 0.3333, 0.8333, 0.5025], ["Si", 0.1667, 1.0, 0.5025], ["Si", 0.3333, 0.3333, 0.5025], ["Si", 0.5, 0.6667, 0.5025], ["Si", 0.5, 0.1667, 0.5025], ["Si", 0.6667, 0.5, 0.5025], ["Si", 0.8333, 0.8333, 0.5025], ["Si", 0.6667, 1.0, 0.5025], ["Si", 0.8333, 0.3333, 0.5025], ["Si", 0.0, 0.6667, 0.5025], ["Si", 0.0, 0.1667, 0.5025], ["C", 0.1667, 0.6667, 0.4884], ["C", 0.3333, 0.0, 0.4884], ["C", 0.1667, 0.1667, 0.4884], ["C", 0.3333, 0.5, 0.4884], ["C", 0.5, 0.8333, 0.4884], ["C", 0.5, 0.3333, 0.4884], ["C", 0.6667, 0.6667, 0.4884], ["C", 0.8333, 0.0, 0.4884], ["C", 0.6667, 0.1667, 0.4884], ["C", 0.8333, 0.5, 0.4884], ["C", 0.0, 0.8333, 0.4884], ["C", 0.0, 0.3333, 0.4884], ["Si", 0.1667, 0.6667, 0.4459], ["Si", 0.3333, 0.0, 0.4459], ["Si", 0.1667, 0.1667, 0.4459], ["Si", 0.3333, 0.5, 0.4459], ["Si", 0.5, 0.8333, 0.4459], ["Si", 0.5, 0.3333, 0.4459], ["Si", 0.6667, 0.6667, 0.4459], ["Si", 0.8333, 0.0, 0.4459], ["Si", 0.6667, 0.1667, 0.4459], ["Si", 0.8333, 0.5, 0.4459], ["Si", 0.0, 0.8333, 0.4459], ["Si", 0.0, 0.3333, 0.4459], ["C", 1.0, 0.5, 0.4319], ["C", 0.1667, 0.8333, 0.4319], ["C", 0.0, 0.0, 0.4319], ["C", 0.1667, 0.3333, 0.4319], ["C", 0.3333, 0.6667, 0.4319], ["C", 0.3333, 0.1667, 0.4319], ["C", 0.5, 0.5, 0.4319], ["C", 0.6667, 0.8333, 0.4319], ["C", 0.5, 1.0, 0.4319], ["C", 0.6667, 0.3333, 0.4319], ["C", 0.8333, 0.6667, 0.4319], ["C", 0.8333, 0.1667, 0.4319], ["Si", 1.0, 0.5, 0.3894], ["Si", 0.1667, 0.8333, 0.3894], ["Si", 0.0, 0.0, 0.3894], ["Si", 0.1667, 0.3333, 0.3894], ["Si", 0.3333, 0.6667, 0.3894], ["Si", 0.3333, 0.1667, 0.3894], ["Si", 0.5, 0.5, 0.3894], ["Si", 0.6667, 0.8333, 0.3894], ["Si", 0.5, 1.0, 0.3894], ["Si", 0.6667, 0.3333, 0.3894], ["Si", 0.8333, 0.6667, 0.3894], ["Si", 0.8333, 0.1667, 0.3894], ["C", 0.1667, 0.6667, 0.3752], ["C", 0.3333, 0.0, 0.3752], ["C", 0.1667, 0.1667, 0.3752], ["C", 0.3333, 0.5, 0.3752], ["C", 0.5, 0.8333, 0.3752], ["C", 0.5, 0.3333, 0.3752], ["C", 0.6667, 0.6667, 0.3752], ["C", 0.8333, 0.0, 0.3752], ["C", 0.6667, 0.1667, 0.3752], ["C", 0.8333, 0.5, 0.3752], ["C", 0.0, 0.8333, 0.3752], ["C", 0.0, 0.3333, 0.3752], ["H", 0.1667, 0.6667, 0.3512], ["H", 0.3333, 0.0, 0.3512], ["H", 0.1667, 0.1667, 0.3512], ["H", 0.3333, 0.5, 0.3512], ["H", 0.5, 0.8333, 0.3512], ["H", 0.5, 0.3333, 0.3512], ["H", 0.6667, 0.6667, 0.3512], ["H", 0.8333, 0.0, 0.3512], ["H", 0.6667, 0.1667, 0.3512], ["H", 0.8333, 0.5, 0.3512], ["H", 0.0, 0.8333, 0.3512], ["H", 0.0, 0.3333, 0.3512], ["Si", 0.0027, 0.5036, 0.0008], ["Si", 0.1702, 0.8351, 0.9993], ["Si", 0.0008, 0.0093, 0.9987], ["Si", 0.1707, 0.3374, 0.0009], ["Si", 0.3297, 0.6653, 0.9987], ["Si", 0.332, 0.1657, 0.0009], ["Si", 0.4982, 0.502, 0.0008], ["Si", 0.6721, 0.8362, 0.999], ["Si", 0.5, 0.0071, 0.9982], ["Si", 0.6698, 0.3327, 0.0008], ["Si", 0.8277, 0.6606, 0.9993], ["Si", 0.8325, 0.1681, 0.0011], ["C", 0.1682, 0.6694, 0.0145], ["C", 0.3334, 0.0008, 0.0145], ["C", 0.1674, 0.169, 0.0147], ["C", 0.334, 0.5035, 0.0149], ["C", 0.5012, 0.8358, 0.0106], ["C", 0.501, 0.3344, 0.0132], ["C", 0.667, 0.6685, 0.0141], ["C", 0.8337, 0.0012, 0.0144], ["C", 0.6659, 0.1665, 0.0149], ["C", 0.8344, 0.5007, 0.0148], ["C", 0.9986, 0.835, 0.0106], ["C", 0.0018, 0.3354, 0.0138], ["Si", 0.1672, 0.6672, 0.0565], ["Si", 0.3335, 0.9999, 0.0565], ["Si", 0.1664, 0.1667, 0.0567], ["Si", 0.3333, 0.5008, 0.0568], ["Si", 0.5002, 0.8338, 0.0553], ["Si", 0.5001, 0.3333, 0.0563], ["Si", 0.6669, 0.6673, 0.0565], ["Si", 0.8333, 0.9997, 0.0565], ["Si", 0.666, 0.1661, 0.0567], ["Si", 0.8335, 0.5002, 0.0568], ["Si", 0.9995, 0.8337, 0.0554], ["Si", 0.0004, 0.3338, 0.0564], ["C", 0.1667, 0.5, 0.0706], ["C", 0.3333, 0.8333, 0.0706], ["C", 0.1667, 1.0, 0.0706], ["C", 0.3333, 0.3333, 0.0706], ["C", 0.5, 0.6667, 0.0706], ["C", 0.5, 0.1667, 0.0706], ["C", 0.6667, 0.5, 0.0706], ["C", 0.8333, 0.8333, 0.0706], ["C", 0.6667, 1.0, 0.0706], ["C", 0.8333, 0.3333, 0.0706], ["C", 0.0, 0.6667, 0.0706], ["C", 0.0, 0.1667, 0.0706], ["Si", 0.1667, 0.5, 0.1131], ["Si", 0.3333, 0.8333, 0.1131], ["Si", 0.1667, 1.0, 0.1131], ["Si", 0.3333, 0.3333, 0.1131], ["Si", 0.5, 0.6667, 0.1131], ["Si", 0.5, 0.1667, 0.1131], ["Si", 0.6667, 0.5, 0.1131], ["Si", 0.8333, 0.8333, 0.1131], ["Si", 0.6667, 1.0, 0.1131], ["Si", 0.8333, 0.3333, 0.1131], ["Si", 0.0, 0.6667, 0.1131], ["Si", 0.0, 0.1667, 0.1131], ["C", 0.1667, 0.6667, 0.1273], ["C", 0.3333, 0.0, 0.1273], ["C", 0.1667, 0.1667, 0.1273], ["C", 0.3333, 0.5, 0.1273], ["C", 0.5, 0.8333, 0.1273], ["C", 0.5, 0.3333, 0.1273], ["C", 0.6667, 0.6667, 0.1273], ["C", 0.8333, 0.0, 0.1273], ["C", 0.6667, 0.1667, 0.1273], ["C", 0.8333, 0.5, 0.1273], ["C", 0.0, 0.8333, 0.1273], ["C", 0.0, 0.3333, 0.1273], ["Si", 0.1667, 0.6667, 0.1697], ["Si", 0.3333, 0.0, 0.1697], ["Si", 0.1667, 0.1667, 0.1697], ["Si", 0.3333, 0.5, 0.1697], ["Si", 0.5, 0.8333, 0.1697], ["Si", 0.5, 0.3333, 0.1697], ["Si", 0.6667, 0.6667, 0.1697], ["Si", 0.8333, 0.0, 0.1697], ["Si", 0.6667, 0.1667, 0.1697], ["Si", 0.8333, 0.5, 0.1697], ["Si", 0.0, 0.8333, 0.1697], ["Si", 0.0, 0.3333, 0.1697], ["C", 1.0, 0.5, 0.1837], ["C", 0.1667, 0.8333, 0.1837], ["C", 0.0, 0.0, 0.1837], ["C", 0.1667, 0.3333, 0.1837], ["C", 0.3333, 0.6667, 0.1837], ["C", 0.3333, 0.1667, 0.1837], ["C", 0.5, 0.5, 0.1837], ["C", 0.6667, 0.8333, 0.1837], ["C", 0.5, 1.0, 0.1837], ["C", 0.6667, 0.3333, 0.1837], ["C", 0.8333, 0.6667, 0.1837], ["C", 0.8333, 0.1667, 0.1837], ["Si", 1.0, 0.5, 0.2263], ["Si", 0.1667, 0.8333, 0.2263], ["Si", 0.0, 0.0, 0.2263], ["Si", 0.1667, 0.3333, 0.2263], ["Si", 0.3333, 0.6667, 0.2263], ["Si", 0.3333, 0.1667, 0.2263], ["Si", 0.5, 0.5, 0.2263], ["Si", 0.6667, 0.8333, 0.2263], ["Si", 0.5, 1.0, 0.2263], ["Si", 0.6667, 0.3333, 0.2263], ["Si", 0.8333, 0.6667, 0.2263], ["Si", 0.8333, 0.1667, 0.2263], ["C", 0.1667, 0.6667, 0.2404], ["C", 0.3333, 0.0, 0.2404], ["C", 0.1667, 0.1667, 0.2404], ["C", 0.3333, 0.5, 0.2404], ["C", 0.5, 0.8333, 0.2404], ["C", 0.5, 0.3333, 0.2404], ["C", 0.6667, 0.6667, 0.2404], ["C", 0.8333, 0.0, 0.2404], ["C", 0.6667, 0.1667, 0.2404], ["C", 0.8333, 0.5, 0.2404], ["C", 0.0, 0.8333, 0.2404], ["C", 0.0, 0.3333, 0.2404], ["H", 0.1667, 0.6667, 0.2645], ["H", 0.3333, 0.0, 0.2645], ["H", 0.1667, 0.1667, 0.2645], ["H", 0.3333, 0.5, 0.2645], ["H", 0.5, 0.8333, 0.2645], ["H", 0.5, 0.3333, 0.2645], ["H", 0.6667, 0.6667, 0.2645], ["H", 0.8333, 0.0, 0.2645], ["H", 0.6667, 0.1667, 0.2645], ["H", 0.8333, 0.5, 0.2645], ["H", 0.0, 0.8333, 0.2645], ["H", 0.0, 0.3333, 0.2645], ["O", 0.1817, 0.0515, 0.9179], ["O", 0.02, 0.5348, 0.6517], ["Al", 0.6571, 0.728, 0.7884], ["O", 0.3673, 0.9078, 0.8066], ["O", 0.6377, 0.9051, 0.7014], ["Al", 0.2335, 0.5749, 0.8719], ["Al", 0.8156, 0.3643, 0.8743], ["O", 0.7025, 0.066, 0.9174], ["O", 0.1558, 0.1632, 0.7513], ["O", 0.9771, 0.6645, 0.7033], ["Al", 0.1864, 0.187, 0.9432], ["O", 0.3606, 0.0677, 0.7517], ["O", 0.9836, 0.6337, 0.9196], ["O", 0.4935, 0.6215, 0.9174], ["Al", 0.5399, 0.5509, 0.7277], ["Al", 0.2439, 0.3022, 0.8756], ["Al", 0.4666, 0.1849, 0.877], ["Al", 0.51, 0.764, 0.6782], ["O", 0.8209, 0.1567, 0.9649], ["O", 0.1744, 0.5367, 0.6991], ["O", 0.1793, 0.3326, 0.6532], ["O", 0.764, 0.3601, 0.9132], ["O", 0.633, 0.2458, 0.8588], ["O", 0.129, 0.0294, 0.8065], ["O", 0.5112, 0.9435, 0.7523], ["O", 0.8541, 0.5462, 0.8633], ["Al", 0.32, 0.0062, 0.9369], ["O", 0.8554, 0.0309, 0.7385], ["Al", 0.6425, 0.1812, 0.9347], ["O", 0.8184, 0.7457, 0.8024], ["O", 0.4045, 0.5937, 0.8577], ["O", 0.4504, 0.2001, 0.6977], ["Al", 0.655, 0.9061, 0.7428], ["O", 0.4519, 0.2001, 0.8056], ["Al", 0.3576, 0.0232, 0.6748], ["O", 0.0044, 0.0339, 0.6533], ["O", 0.0336, 0.8389, 0.8761], ["O", 0.4807, 0.9968, 0.6527], ["O", 0.658, 0.8203, 0.6514], ["Nb", 0.2124, 0.7256, 0.8019], ["O", 0.3504, 0.6681, 0.6539], ["Al", 0.3322, 0.2066, 0.7289], ["O", 0.8728, 0.36, 0.8312], ["Al", 0.0509, 0.0029, 0.8898], ["Al", 0.649, 0.6554, 0.9431], ["Al", 0.0037, 0.8501, 0.7951], ["O", 0.2912, 0.3141, 0.8079], ["O", 0.9053, 0.0169, 0.9052], ["O", 0.0031, 0.0496, 0.962], ["O", 0.2082, 0.7514, 0.7608], ["Al", 0.7883, 0.0668, 0.8828], ["O", 0.1246, 0.1309, 0.8606], ["O", 0.4962, 0.519, 0.9643], ["Nb", 0.5951, 0.6889, 0.8787], ["Al", 0.8458, 0.4888, 0.9432], ["O", 0.3973, 0.2958, 0.8616], ["O", 0.814, 0.0771, 0.8426], ["O", 0.45, 0.6067, 0.7012], ["Al", 0.8096, 0.6037, 0.8278], ["O", 0.9803, 0.2012, 0.8012], ["O", 0.6837, 0.445, 0.8066], ["O", 0.2093, 0.708, 0.8545], ["O", 0.2516, 0.575, 0.8034], ["Al", 0.4952, 0.3834, 0.7918], ["Al", 0.1796, 0.1726, 0.6715], ["Al", 0.1269, 0.1841, 0.7892], ["Al", 0.4775, 0.0628, 0.7826], ["O", 0.6265, 0.7135, 0.7488], ["O", 0.7475, 0.6834, 0.9082], ["O", 0.6925, 0.3323, 0.9642], ["O", 0.2092, 0.5633, 0.9108], ["O", 0.3051, 0.1367, 0.6503], ["O", 0.8153, 0.1221, 0.6549], ["Nb", 0.1275, 0.6668, 0.6829], ["Al", 0.7818, 0.0747, 0.8042], ["O", 0.8275, 0.6662, 0.6515], ["O", 0.2581, 0.3339, 0.9139], ["O", 0.1831, 0.837, 0.6524], ["O", 0.4956, 0.0353, 0.9618], ["O", 0.4814, 0.4614, 0.6532], ["O", 0.7032, 0.8377, 0.9608], ["Al", 0.3406, 0.4972, 0.8214], ["O", 0.6578, 0.5256, 0.7027], ["O", 0.1934, 0.8378, 0.9626], ["O", 0.7908, 0.6213, 0.9626], ["O", 0.2709, 0.8487, 0.9114], ["Al", 0.2843, 0.1417, 0.8324], ["O", 0.9113, 0.2668, 0.8803], ["Al", 0.3383, 0.8985, 0.7387], ["O", 0.8598, 0.8562, 0.6974], ["Al", 0.7951, 0.9666, 0.6745], ["O", 0.0256, 0.712, 0.8119], ["O", 0.4644, 0.3852, 0.7509], ["O", 0.16, 0.0477, 0.7019], ["Al", 0.6872, 0.2887, 0.8202], ["O", 0.6971, 0.6521, 0.8506], ["Al", 0.3144, 0.5062, 0.9363], ["Al", 0.5537, 0.37, 0.6769], ["O", 0.0042, 0.5187, 0.9641], ["O", 0.3037, 0.6432, 0.9618], ["O", 0.3206, 0.0286, 0.8584], ["Al", 0.215, 0.8542, 0.8746], ["O", 0.6641, 0.1471, 0.7957], ["O", 0.5098, 0.5608, 0.8016], ["O", 0.1944, 0.343, 0.9641], ["O", 0.4761, 0.1455, 0.9145], ["Al", 0.2864, 0.4686, 0.6832], ["Al", 0.9681, 0.2684, 0.8414], ["Al", 0.1654, 0.6824, 0.9355], ["O", 0.2837, 0.3148, 0.7005], ["Al", 0.8224, 0.0235, 0.9412], ["O", 0.3023, 0.8656, 0.7005], ["Al", 0.8958, 0.6743, 0.8918], ["Al", 0.8271, 0.6757, 0.6894], ["O", 0.9987, 0.8553, 0.7559], ["Nb", 0.9982, 0.9841, 0.7297], ["O", 0.1664, 0.3958, 0.8527], ["O", 0.3125, 0.1506, 0.9641], ["O", 0.6602, 0.3382, 0.6524], ["O", 0.6455, 0.8736, 0.8765], ["O", 0.6933, 0.9076, 0.7864]]}, "definitions": "The barrier for holes is the channel's valence edge less the insulator's, and that for electrons is the insulator's conduction edge less the channel's. By our own rule, the glass's valence edge passes over one filled level for every 20 anions, which in oxides usually puts it 0.2 to 0.7 eV under the highest, and with nitrogen can put it further. Its conduction edge passes over up to as many empty levels that are spread over fewer than ten atoms.", "run_times": ["r²SCAN and HSE06 on the channel's crystal (8 atoms): 8 s on 16 vCPUs (Intel Xeon).", "melt, quench and vibrations of the glass with PET-MAD, 6 runs (120 atoms): 2,654 to 5,078 s each on 4 vCPUs (AMD EPYC).", "r²SCAN relaxation of the glass in the DFT code, 6 runs (120 atoms): 116 to 517 s each on 16 vCPUs (AMD EPYC, Intel Xeon).", "levels of the glass in the DFT code, once with HSE06 and twice with dielectric-dependent PBE0, 6 runs (120 atoms): 138 to 268 s each on 16 vCPUs (AMD EPYC).", "melt and quench of the insulator on the channel with PET-MAD, 10 runs (289 atoms): 871 to 1,598 s each on 16 vCPUs (AMD EPYC, Intel Xeon).", "r²SCAN relaxation of the stack in the DFT code, 10 runs (385 atoms): 199 to 617 s each on 16 vCPUs (AMD EPYC, Intel Xeon)."]}